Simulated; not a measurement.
{"formula": "AlAs", "space_group": "P6_3mc", "property": "point defect", "of": {"defect": "As vacancy"}, "method": {"name": "HSE06 supercell at one k-point, with the atoms held where r²SCAN left them after a search in PBEsol, and corrected for its size", "program": "VASP 6.6.1, with our DFT code for the band gap and the permittivities, and pydefect 0.10.1 for the correction", "known_error": "Seven anion vacancies' levels were 0.5 eV from measured ones on average."}, "notes": ["Charges from +3 to −3 were calculated, in a supercell of 48 atoms whose images lie 10.4 Å apart. There, at one mean-value k-point, away from Γ, VASP relaxed 20 defect structures with PBEsol, and then, with r²SCAN, the best at each charge that the defect held. A relaxation stops, often at its first step in the second functional, once it is predicted to gain under 4 meV more in the first or 8 meV in the second, and that gain is counted. One that runs out of steps may have up to 50 meV left. The size correction (after Kumagai and Oba) uses a static permittivity of 10.0 to 10.7 by axis.", "Only the nearest neighbours are listed, so longer bonds may be left out.", "The remaining notes are on the crystal's structure and ground state.", "The gap in r²SCAN is typically 20 to 30% too narrow, by our tests."], "caution": "Some of these results are doubtful; see the notes after them.", "structure": {"cell": {"a": 4.007, "c": 6.586}, "sites": [["Al", "2b", "1/3", "2/3", 0], ["As", "2b", "1/3", "2/3", 0.3744]], "relaxed_in": "r²SCAN", "starting_structure": "a calculated one from the Alexandria database"}, "values": {"host_band_gap_eV": 2.39, "stable_charges": [3, 1, -1, -3], "further_charges_may_be_stable": true, "transition_levels": [{"charges": "+3/+1", "above_valence_band_eV": 0.25, "below_conduction_band_eV": 2.14}, {"charges": "+1/-1", "above_valence_band_eV": 1.28, "below_conduction_band_eV": 1.12}, {"charges": "-1/-3", "above_valence_band_eV": 2.02, "below_conduction_band_eV": 0.37}]}, "ground_state": {"method": "r²SCAN", "program": "our DFT code", "energy_above_hull_meV_per_atom": 6, "magnetic_order": "none"}, "notes_on_the_results": {"notes": ["VASP then ran HSE06 on seven of the defect's structures and on the perfect cell, with the atoms held. Those are the states that were stable in r²SCAN or might become so, and the hybrid hasn't tested any other charge. The valence-band top is the perfect cell's highest level, moved by r²SCAN's step from its k-point to the true top, and the gap of 2.4 eV is HSE06's by our DFT code.", "As the Fermi level rises through the gap, the defect's charge goes from +3 to +1, then −1, then −3. (+3/+1) lies 0.25 eV above the valence-band top and 2.14 eV below the conduction-band bottom. It takes more than one electron at once (negative U), and there the charge +2 lies 0.14 eV higher. (+1/−1) lies 1.28 eV above the valence-band top and 1.12 eV below the conduction-band bottom. It takes more than one electron at once, but there the charge 0 lies 0.04 eV higher, so near that a negative U isn't shown. (−1/−3) lies 2.02 eV above the valence-band top and 0.37 eV below the conduction-band bottom. It takes more than one electron at once, but there the charge −2 lies 0.04 eV higher, so near that a negative U isn't shown.", "Counting from the valence-band top, the study from r²SCAN's energies, in the same gap, has (+3/+1) at 0.18 eV; (+1/0) at 1.25 eV; (0/−1) at 1.32 eV; (−1/−2) at 1.97 eV; (−2/−3) at 2.01 eV.", "At a charge of +3, its 4 nearest Al (at first 2.46 Å away) move about 0.6 Å outwards. At a charge of +1, its 4 nearest Al (at first 2.46 Å away) move by up to 0.3 Å outwards and 0.2 Å inwards. At a charge of −1, its 4 nearest Al (at first 2.46 Å away) move about 0.35 Å inwards. At a charge of −3, one Al atom nearby moves 1.5 Å towards the site, and then has 3 Al at 2.64 Å and 3 As at 2.91 to 3.18 Å.", "That near the valence-band top, and at so high a charge, (+3/+1) may not lie in the gap at all, given the error of the correction for the cell's size.", "The remaining notes are on the crystal's structure and ground state.", "The crystal lies 6 meV per atom above another structure of this formula, a measured one (COD 1540257) in space group F-43m."]}, "run_times": {"this_property": ["Our DFT code, r²SCAN single point (4 atoms, 144 k-points): 5 s on 4 vCPUs (Intel Xeon).", "Our DFT code, HSE06 single point with band energies (4 atoms, 144 k-points, bands at 1 k-point): 11 s on 16 vCPUs (Intel Xeon).", "Our DFT code, r²SCAN single point with band energies (4 atoms, 245 k-points, bands at 4 k-points): 6 s on 4 vCPUs (Intel Xeon).", "Our DFT code, r²SCAN DFPT Γ-point phonons, permittivity and Born charges with their ground state (4 atoms, 196 k-points, 600-point k-mesh for the density and further k-points of its own for the field's response): 38 s on 4 vCPUs (AMD EPYC).", "pydefect, finite-size charge corrections, 29 runs: 2 to 4 s each on 4 vCPUs, summing to 72 s.", "Its runs, timed or not, include those on the perfect crystal, and the semilocal search for the defect's structures."]}}